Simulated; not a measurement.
{"film": "amorphous Ta₃N₅", "guest": "Mo", "charge": "0", "method": "Plane-wave PAW DFT in our DFT code, at Γ, in fixed periodic cells with one added atom of the guest. Many starts were proposed by a learned potential, and r²SCAN found every structure here, with a cutoff of 330 eV, coarse grids and a held total spin. Energies are single points at those structures, with a free spin and the program's search for lower electronic states, in r²SCAN, r²SCAN+rVV10 and PBEsol at 570 eV, and in HSE06 and DD-PBE0 at 510 eV. (The cutoffs are smooth, and the program's warnings quote their upper ends, 10% higher.) Another method may prefer another site, spin or path than r²SCAN's. DD-PBE0 is PBE0 with 1/ε∞ of exact exchange, here 0.11. A full shell with a wide gap was tested for a magnetic state only in r²SCAN. There is no spin–orbit coupling, and no thermal or zero-point term. A cell's highest filled and lowest empty Kohn–Sham levels are given where they lie at the guest, shifted for its images, which can put them outside the gap.", "cells": "The film is modelled by 5 periodic cells, with no surface, which were chosen from 8 for a low energy and a wide gap. They were quenched from the melt, with springs to keep hot anions from pairing: 3 by the learned potential NEP89, under 1 GPa, at a median of about 40 K/ps and 2 by the learned potential PET-MAD-S 1.6 at a median of about 300 K/ps. The learned potential PET-MAD-S 1.6 then annealed each briefly and kept whichever of 230 or more local disturbances lowered it, and r²SCAN+rVV10 relaxed it to zero stress. This record uses 2 of them.", "check_against_measurements": "This film and charge haven't been checked. In the method's main check, which it missed, singly charged ions' barriers in SiO₂ and As₂Se₃ were about a quarter too low. Six looser comparisons were from 56% too low to 31% too high, and four disputed or doubtful measurements were missed by factors of 2 to 9.", "known_errors": "Cells' barriers scatter by a median 21% of their mean. A missed chain leaves a barrier too high, and a missed site too low. Searched twice as hard from another seed, 11 barriers under 2.8 eV moved by a mean of 7% (37% at worst). Higher ones are usually too high: 11 moved by a mean of 12% (39% at worst), mostly downwards. The RPA, at r²SCAN's structures, differed from 113 full shells' barriers by a mean of 4%, and VASP's r²SCAN from 14 barriers by 1%. In cells four times as large, 9 barriers at charge +1 moved by a mean of 1.4%, and 3 other saddles weren't found again. Real films have rarer and deeper traps, and other defects, than a few small cells do.", "film_alone": {"atoms_in_a_cell": {"N": 70, "Ta": 42}, "density_g_per_cm3": 10.28, "r²SCAN_permittivity_at_Γ_as_a_median_of_three_cells": {"static": 42.15, "optical": 8.98}, "gap_at_Γ_eV": {"r²SCAN": 1.71, "r²SCAN+rVV10": 1.7, "PBEsol": 1.41, "HSE06": 2.33, "DD-PBE0": 2.14}}, "definitions": "A cell's barrier is the highest top on the lowest chain of hops found that takes the guest from its lowest site to a site at least 10 Å away, and counts from the lowest site. The search, in r²SCAN, pulled the guest from the low sites in many directions, ran elastic bands between some of them, converged the saddles that mattered, and relaxed to both sides of each. The other methods were run only at the first site and r²SCAN's one or two highest tops, so they can miss their own highest. It's that atom's own barrier, with no field and no other defect. The charge is the whole cell's, and the barrier has no correction for its images. The film's strain energy is that of its atoms as they stand, with the guest taken away, over the untouched film. Its lasting change compares the last site with the first, each emptied and relaxed. Two of the film's atoms count as bonded up to 0.33 Å over their covalent radii's sum, unless both are Si, Ge, B or P and they share two or more N, O or C neighbours. A bond is listed as broken or made only if their distance also changes by over 0.5 Å, and a metal's contacts with metals, Si or Ge aren't listed.", "this_charge's_mean_energy_over_the_stablest_at_mid-gap_eV": {"r²SCAN": 2.4, "HSE06": 3.04}, "mean_barrier_eV": {"r²SCAN": 3.6, "r²SCAN+rVV10": 3.66, "PBEsol": 3.62, "HSE06": 3.66, "DD-PBE0": 3.72}, "methods_spread_percent_of_r²SCAN's": 3, "methods_agree_on_the_cells'_order": true, "rates": {"about": "log₁₀ of the rate a second of such a move, from each method's mean barrier, with an assumed prefactor of 10¹³ a second, no field, and the film and the charge unchanged. An error of 0.2 eV is 1.5 powers of ten at 400 °C.", "100 °C": {"r²SCAN": -35.6, "r²SCAN+rVV10": -36.4, "PBEsol": -35.9, "HSE06": -36.4, "DD-PBE0": -37.2, "r²SCAN's_slowest_and_fastest_cells": [-37.1, -34.2]}, "400 °C": {"r²SCAN": -14.0, "r²SCAN+rVV10": -14.4, "PBEsol": -14.1, "HSE06": -14.4, "DD-PBE0": -14.9, "r²SCAN's_slowest_and_fastest_cells": [-14.8, -13.1]}}, "by_cell": {"cell 1": {"search": "9 paths that a learned potential proposed, 263 pulls and 12 bands met 160 sites and 34 converged saddles, in 13,945 force calls, of which the last 4,844 gained little or nothing.", "barrier_eV": {"r²SCAN": 3.49, "r²SCAN+rVV10": 3.54, "PBEsol": 3.36, "HSE06": 3.54, "DD-PBE0": 3.53}, "r²SCAN": {"lowest_site": {"film's_bonds_changed": {"broken": {"Ta–N": 2}, "made": {"Ta–N": 1}}, "neighbours_Å": "N 2.04, N 2.04, N 2.11, N 2.16, N 2.19, N 2.32, Ta 2.66", "guest's_Bader_charge_e": 1.69, "cell's_moment_μB": 0, "lowest_empty_level": {"over_the_film's_valence_edge_eV": 1.8, "share_on_the_guest": 0.39}, "film's_strain_energy_eV": 4.26, "atoms_within_3.6_Å_of_the_guest_xyz": "N 1.95 0.52 -0.33; N -1.62 -0.03 1.24; N -0.61 -1.14 -1.67; N -1.13 1.52 -1.03; N 0.41 1.98 0.86; N 0.54 -2.17 0.63; Ta 0.72 2.23 -1.27; Ta -2.32 1.74 0.59; Ta 1.94 1.13 1.95; Ta 0.43 -2.81 -1.11; N 1.03 1.06 -2.93; Ta -1.15 -0.20 3.20; N 2.85 -0.86 1.92; N 0.08 1.40 3.30; Ta 1.59 -2.24 2.31"}, "highest_top": {"distance_from_the_lowest_site_Å": 10.0, "film's_bonds_changed_since_then": {"broken": {"Ta–N": 1}, "made": {"Ta–N": 2}}, "neighbours_Å": "N 1.94, N 2.10, N 2.19, N 2.44, N 2.45, Ta 2.56, Ta 2.68", "guest's_Bader_charge_e": 1.29, "cell's_moment_μB": 0, "highest_filled_level": {"over_the_film's_valence_edge_eV": 1.07, "share_on_the_guest": 0.25}, "film's_strain_energy_eV": 2.67, "atoms_within_3.6_Å_of_the_guest_xyz": "N 1.37 0.92 -1.02; N -1.60 1.35 -0.20; N -0.90 -0.87 1.80; N 1.04 -2.15 -0.49; N -1.13 -0.82 -2.01; Ta -0.41 1.16 -2.25; Ta 2.55 -0.70 -0.33; Ta -1.45 1.17 1.93; Ta 0.28 -2.53 1.54; N 0.21 2.15 2.07; N 2.49 -0.91 1.57; Ta -0.29 -2.58 -2.09"}, "hops": [{"top_eV": 3.37, "top_is": "the highest point of a pull or a band, as no saddle converged", "neighbours_at_the_top_Å": "N 2.05, N 2.12, N 2.26, N 2.28, N 2.41, Ta 2.52, Ta 2.61, Ta 2.61, N 2.62", "next_site_eV": 1.61, "neighbours_there_Å": "N 1.98, N 2.08, N 2.08, N 2.22, N 2.23, N 2.83", "guest_moves_Å": 3.9, "film's_largest_move_Å": 1.0, "lesser_sites_passed": 4}, {"top_eV": 3.06, "neighbours_at_the_top_Å": "N 2.06, N 2.10, N 2.13, N 2.14, Ta 2.58, Ta 2.62", "next_site_eV": 1.74, "neighbours_there_Å": "N 2.14, N 2.17, N 2.18, N 2.20, N 2.23, Ta 2.59", "guest_moves_Å": 2.2, "film's_largest_move_Å": 1.1, "lesser_sites_passed": 2}, {"top_eV": 2.9, "neighbours_at_the_top_Å": "N 1.95, N 2.08, N 2.16, N 2.28, Ta 2.51", "next_site_eV": 0.89, "neighbours_there_Å": "N 2.07, N 2.11, N 2.20, N 2.25, N 2.42", "guest_moves_Å": 3.9, "film's_largest_move_Å": 1.0, "lesser_sites_passed": 2}, {"top_eV": 1.95, "neighbours_at_the_top_Å": "N 1.99, N 2.06, N 2.26, N 2.33", "next_site_eV": 0.88, "neighbours_there_Å": "N 1.93, N 2.05, N 2.06, N 2.34, N 2.79", "guest_moves_Å": 3.5, "film's_largest_move_Å": 0.5, "lesser_sites_passed": 3}, {"top_eV": 2.23, "neighbours_at_the_top_Å": "N 2.00, N 2.01, N 2.15, N 2.20", "next_site_eV": 1.23, "neighbours_there_Å": "N 2.07, N 2.08, N 2.11, N 2.17, N 2.25, Ta 2.66", "guest_moves_Å": 1.7, "film's_largest_move_Å": 0.6, "lesser_sites_passed": 1}, {"top_eV": 3.49, "top_is": "the highest point of a pull or a band, as no saddle converged", "neighbours_at_the_top_Å": "N 1.94, N 2.10, N 2.19, N 2.44, N 2.45, Ta 2.56, Ta 2.68", "next_site_eV": 2.26, "neighbours_there_Å": "N 1.83, N 1.99, N 2.04, N 2.17, N 2.26", "guest_moves_Å": 1.9, "film's_largest_move_Å": 1.1}], "film's_bonds_changed_at_the_end": {"broken": {"Ta–N": 2}, "made": {"Ta–N": 6}}, "lasting_change_in_the_film_eV": 0.0}}, "cell 2": {"search": "13 paths that a learned potential proposed, 166 pulls and 20 bands met 166 sites and 41 converged saddles, in 12,693 force calls, of which the last 4,981 gained little or nothing.", "barrier_eV": {"r²SCAN": 3.71, "r²SCAN+rVV10": 3.77, "PBEsol": 3.88, "HSE06": 3.79, "DD-PBE0": 3.91}, "r²SCAN": {"lowest_site": {"film's_bonds_changed": {"made": {"Ta–N": 2}}, "neighbours_Å": "N 2.01, N 2.09, N 2.13, N 2.18, N 2.23, N 2.32", "guest's_Bader_charge_e": 1.43, "cell's_moment_μB": 0, "film's_strain_energy_eV": 2.09, "atoms_within_3.6_Å_of_the_guest_xyz": "N 1.72 -1.03 0.05; N 0.21 1.30 -1.62; N -1.63 1.24 0.60; N 0.00 -1.29 -1.75; N -1.08 -1.82 0.69; N 1.25 1.65 1.05; Ta 1.93 -0.19 -1.85; Ta -2.01 -1.54 -1.18; Ta 0.77 -2.82 0.38; Ta -2.11 1.54 -1.38; Ta 0.99 2.85 -0.52; Ta -0.73 2.42 2.04; Ta 1.76 0.55 2.70; N -2.12 0.05 -2.64; Ta -3.13 0.30 1.52; N 0.29 -0.97 3.41"}, "highest_top": {"distance_from_the_lowest_site_Å": 7.3, "film's_bonds_changed_since_then": {"broken": {"Ta–N": 6}, "made": {"Ta–N": 4}}, "neighbours_Å": "N 2.02, N 2.04, N 2.15, N 2.16, N 2.24, Ta 2.50, N 2.69, Ta 2.70", "guest's_Bader_charge_e": 1.28, "cell's_moment_μB": 0, "film's_strain_energy_eV": 3.08, "atoms_within_3.6_Å_of_the_guest_xyz": "N -0.66 1.10 1.56; N 0.58 1.71 -0.96; N 0.70 -0.64 -1.92; N 0.15 -1.86 1.08; N -1.95 -1.11 -0.12; Ta -0.41 -2.27 -0.97; Ta -1.60 -0.61 2.00; N 2.53 0.28 0.88; Ta 2.50 -0.13 -1.02; Ta -0.43 1.00 -2.68; Ta -0.45 2.91 0.44; N -2.15 0.18 -2.37"}, "hops": [{"top_eV": 3.39, "neighbours_at_the_top_Å": "N 1.87, N 2.08, N 2.09, N 2.19, Ta 2.68, Ta 2.90", "next_site_eV": 0.22, "neighbours_there_Å": "N 1.99, N 2.14, N 2.16, N 2.20, N 2.22, N 2.26, N 2.38, Ta 2.56, Ta 2.73", "guest_moves_Å": 4.2, "film's_largest_move_Å": 2.2, "lesser_sites_passed": 9}, {"top_eV": 2.41, "neighbours_at_the_top_Å": "N 2.04, N 2.08, N 2.10, N 2.15, N 2.18, Ta 2.48", "next_site_eV": 0.21, "neighbours_there_Å": "N 2.12, N 2.13, N 2.19, N 2.21, N 2.22, N 2.31, Ta 2.71", "guest_moves_Å": 3.6, "film's_largest_move_Å": 2.2, "lesser_sites_passed": 8}, {"top_eV": 1.9, "neighbours_at_the_top_Å": "N 2.11, N 2.13, N 2.15, N 2.18, N 2.32, N 2.35, Ta 2.67", "next_site_eV": 0.14, "neighbours_there_Å": "N 2.07, N 2.16, N 2.17, N 2.23, N 2.24, N 2.24, Ta 2.65, Ta 2.67", "guest_moves_Å": 0.5, "film's_largest_move_Å": 1.7}, {"top_eV": 2.83, "neighbours_at_the_top_Å": "N 2.06, N 2.10, N 2.12, N 2.17, N 2.28, N 2.30, N 2.45, Ta 2.55", "next_site_eV": 0.87, "neighbours_there_Å": "N 2.00, N 2.12, N 2.15, N 2.21, N 2.25, N 2.36", "guest_moves_Å": 3.9, "film's_largest_move_Å": 0.7, "lesser_sites_passed": 4}, {"top_eV": 3.44, "neighbours_at_the_top_Å": "N 1.99, N 2.06, N 2.19, N 2.34, N 2.50, N 2.52, Ta 2.60, Ta 2.66", "next_site_eV": 1.62, "neighbours_there_Å": "N 1.97, N 2.05, N 2.11, N 2.13, N 2.16, Ta 2.71, N 2.78", "guest_moves_Å": 1.5, "film's_largest_move_Å": 0.8, "lesser_sites_passed": 5}, {"top_eV": 3.71, "neighbours_at_the_top_Å": "N 2.02, N 2.04, N 2.15, N 2.16, N 2.24, Ta 2.50, N 2.69, Ta 2.70", "next_site_eV": 0.53, "neighbours_there_Å": "N 2.09, N 2.11, N 2.12, N 2.15, N 2.26", "guest_moves_Å": 6.8, "film's_largest_move_Å": 0.6, "lesser_sites_passed": 10}], "film's_bonds_changed_at_the_end": {"broken": {"Ta–N": 3}, "made": {"Ta–N": 5}}, "lasting_change_in_the_film_eV": 0.05}}}, "doubts": ["Some of these results are doubtful; see the notes after them."], "notes_on_the_results": {"doubts": ["At the lowest site in cell 1, in r²SCAN, r²SCAN+rVV10, PBEsol, HSE06 and DD-PBE0, an electron lies in the film, away from the guest.", "The highest top in cell 1 is the highest point of a pull or a band, as no saddle converged, so it's rough, and more often too high than too low."]}, "run_times": ["further relaxations at one charge, in r²SCAN at the searches' cutoff, in our DFT code, 2 runs (113 atoms): 106 to 151 s each on one H100.", "a stretch of the search for hops, in r²SCAN at the searches' cutoff, in our DFT code, 4 runs (113 atoms): 456 to 1,029 s each on one H100.", "searches for saddles and their ends with a learned potential, and not DFT, 4 runs (113 atoms): 801 to 943 s each on one shared H100.", "saddles from proposed paths, in r²SCAN at the searches' cutoff, in our DFT code, 2 runs (113 atoms): 326 to 420 s each on one H100.", "single points in r²SCAN, with the search for lower states, in our DFT code, 7 runs (112 to 113 atoms): 190 to 7,328 s each on 8 vCPUs (AMD EPYC, Intel Xeon).", "single points in r²SCAN, then r²SCAN+rVV10, then PBEsol, with the search for lower states, in our DFT code, 5 runs (113 atoms): 577 to 2,218 s each on 8 vCPUs (AMD EPYC, Intel Xeon).", "single points in HSE06, then DD-PBE0, with the search for lower states, in our DFT code, 5 runs (113 atoms): 55 to 80 s each on one H100.", "relaxations of the film with the guest taken out, in r²SCAN at the searches' cutoff, in our DFT code, 2 runs (112 atoms): 347 to 452 s each on 4 vCPUs (AMD EPYC, AMD EPYC 9755).", "bands that could complete a lower chain, in r²SCAN at the searches' cutoff, in our DFT code (113 atoms): 84 s on one H100."]}